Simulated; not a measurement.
{"formula": "TlFe2I8", "space_group": "C2/m", "property": "electric field gradients and quadrupole couplings", "method": {"name": "r²SCAN+U+rVV10 (U = 2.5 eV on Fe)", "program": "dft", "known_error": "In our tests on 74 crystals, none a known magnet or with a U, 83 quadrupole couplings lay typically 10% from the measured ones, but small ones can be far off, and in four salts with nearly degenerate d orbitals Fe's Mössbauer splittings were mostly 1.6 to 3 times too large."}, "notes": ["The gradients are for atoms at rest. Vzz is the tensor's principal value of largest size. A coupling is the size of eQVzz/h, for the isotope's tabulated quadrupole moment Q (Stone, IAEA, INDC(NDS)-0833, 2021). A site's number counts its element's sites in the structure's order.", "Spin–orbit coupling is left out, which can move the gradients at and beside Tl and I. In our tests it moved some heavy elements' by next to nothing, and Bi's in Bi₂Se₃ by over half.", "We haven't compared a gradient at Tl with measurement, so the known error doesn't cover it.", "The gradients are those of the magnetic state, whose order, uneven filling of the orbitals or slight distortion can give a site a gradient or an asymmetry that the structure's symmetry forbids. Where it makes a site's atoms differ, the largest is given. An NQR line leaves out the hyperfine field of that order, which would split it.", "The remaining notes are on the crystal's structure and ground state.", "In our tests on five chlorides and bromides, the gap in r²SCAN with a U was up to 1.5 eV too narrow.", "r²SCAN+U+rVV10 can choose the wrong magnetic order, or give one to a crystal that really has none."], "caution": "Some of these results are doubtful; see the notes after them.", "values": {"sites": {"Tl": {"Vzz_1e21_V_per_m2": 3.06, "asymmetry": 0.67}, "Fe": {"Vzz_1e21_V_per_m2": -2.62, "asymmetry": 0.32}, "I1": {"Vzz_1e21_V_per_m2": 35.5, "asymmetry": 0.85, "Vzz_axis": "at 29° to its shortest bond (to Fe)", "isotope": "127I", "quadrupole_coupling_size_MHz": 590, "highest_NQR_line_MHz": 160}, "I2": {"Vzz_1e21_V_per_m2": 33.1, "asymmetry": 0.01, "Vzz_axis": "towards a neighbouring Fe", "isotope": "127I", "quadrupole_coupling_size_MHz": 551, "highest_NQR_line_MHz": 165}, "I3": {"Vzz_1e21_V_per_m2": -32.5, "asymmetry": 0.43, "Vzz_axis": "at 90° to its shortest bond (to Fe)", "isotope": "127I", "quadrupole_coupling_size_MHz": 541, "highest_NQR_line_MHz": 157}}}, "structure": {"cell": {"a": 14.787, "b": 8.554, "c": 7.092, "beta": 95.89}, "sites": [["Tl", "2a", 0, 0, 0], ["Fe", "4i", 0.1829, 0, 0.6296], ["I", "4i", 0.1824, 0, 0.2674], ["I", "4i", 0.3477, 0, 0.7601], ["I", "8j", 0.0958, 0.2384, 0.7418]], "relaxed_in": "r²SCAN+U+rVV10 (U = 2.5 eV on Fe)", "starting_structure": "a calculated one from the Alexandria database"}, "ground_state": {"method": "r²SCAN+U+rVV10", "program": "dft", "energy_above_hull_meV_per_atom": 107, "magnetic_order": "antiferromagnetic"}, "notes_on_the_results": {"notes": ["By Löwdin's projections, I1's p orbital along the axis of Vzz holds 1.60 electrons, and the two across it 1.84 each on average; I2's p orbital along the axis of Vzz holds 1.65 electrons, and the two across it 1.87 each on average; I3's p orbital along the axis of Vzz holds 1.90 electrons, and the two across it 1.69 each on average. These counts move charge from anions to cations, so they compare only between sites with like neighbours, and to about 0.03 electron. In our tests such counts followed large changes of a gradient, but not always those of about 10%.", "Where the asymmetry is near 1, Vzz's sign and axis say little.", "The remaining notes are on the crystal's structure and ground state.", "The electrons with a U may settle in several states, and this is the lowest that a search found in this cell.", "The ground state's band edges weren't searched for again with spin–orbit coupling, so its gap with that may be too wide."]}, "run_times": {"this_property": ["r²SCAN+U+rVV10 single point with electric field gradients (22 atoms, 108 k-points, spin-polarised): 3.8 min on 16 vCPUs (Intel Xeon).", "r²SCAN+U+rVV10 single point (22 atoms, 108 k-points, spin-polarised): 6.0 min on 16 vCPUs (Intel Xeon).", "Together these used 2.6 vCPU-hours."]}}